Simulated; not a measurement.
{"formula": "AlO(OH)", "space_group": "Pnma", "property": "the elastic constants, and the bulk, shear and Young's moduli", "method": {"name": "small strains, starting from the crystal as relaxed in PBEsol", "program": "our DFT code", "run_in": "PBEsol", "as_run": ["Our DFT code strained the relaxed crystal, in PBEsol."], "in_general": "The cell is strained slightly along each independent direction, its atoms are relaxed, and the elastic constants are read from the stresses, in the ground state's own method and magnetic order. The moduli are Hill's means for a dense polycrystal at 0 K. They say how a perfect crystal gives at first, and nothing of when it yields or breaks. Our DFT code, VASP or ABINIT gives the forces and stresses, and our own scripts fit the constants to them. Outside our DFT code they also relax the atoms, and they correct VASP's stress for its cutoff."}, "notes": ["Our DFT code strained the relaxed crystal, in PBEsol."], "values": {"bulk_modulus_in_GPa": 160, "shear_modulus_in_GPa": 120, "Young's_modulus_in_GPa": 288}, "structure": {"cell": {"a": 9.42, "b": 2.847, "c": 4.368}, "sites": [["Al", "4c", 0.1417, 0.25, 0.0512], ["O", "4c", 0.3042, 0.25, 0.8024], ["O", "4c", 0.444, 0.25, 0.3035], ["H", "4c", 0.4044, 0.25, 0.0836]], "relaxed_in": "PBEsol", "starting_structure": "a measured one from the Crystallography Open Database"}, "notes_on_the_results": {"notes": ["Elastic constants in GPa (atoms relaxed under strains of about 1%, x along a and y in the plane of a and b): C₁₁ = 343, C₁₂ = 92.9, C₁₃ = 83.3, C₂₂ = 384, C₂₃ = 53.0, C₃₃ = 275, C₄₄ = 93.9, C₅₅ = 128, C₆₆ = 128.", "A polycrystal, by Hill's mean: bulk modulus 160 GPa, shear modulus 120 GPa, Young's modulus 288 GPa, Poisson's ratio 0.20."]}, "run_times": {"this_calculation": ["Our DFT code, PBEsol relaxation in a fixed cell for the elastic constants, 6 runs (16 atoms, 160 k-points): from 5 s (5 steps) to 12 s (7 steps) on 16 vCPUs, summing to 53 s.", "Our DFT code, PBEsol relaxation in a fixed cell for the elastic constants (16 atoms, 160 k-points, 1 step): 5 s on 4 vCPUs (AMD EPYC).", "Together these used 14 vCPU-minutes."]}}